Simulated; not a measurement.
{"formula": "HfCo4Rh", "space_group": "F-43m", "property": "relaxed structure and formation energy", "method": {"name": "r²SCAN", "program": "dft", "known_error": "On magnetic metals in our tests, it missed measured formation enthalpies by 0.08 eV per atom and volumes by 2% on average. Its competing phases and elements may have used any of our builds. Put on one zero, their energies agreed within 0.13 meV per atom in nine of ten, but about one magnetic run in fifty ended in another state."}, "notes": ["A learned potential took the relaxation's first steps, and DFT finished it. No distortion of lower symmetry was looked for, except any that an order of spins or orbitals brings, so the crystal may be unstable against one.", "The values with spin–orbit coupling rest on a further run, with no atom moved and the spins started along c. All the others leave it out.", "The hull is built from a list of measured and predicted phases of these elements, in the same method. Most of those were relaxed by a learned potential and then loosely by DFT, which in a few left the potential's cell as it was.", "In our tests the cohesive energies of 22 transition metals missed by 0.4 eV per atom on average, and a compound carries its elements' errors in proportion.", "The states at the Fermi level are averaged over about 0.1 eV.", "The formation energy is relative to hcp Hf, ferromagnetic fcc Co (lower in r²SCAN than its usual form) and fcc Rh.", "Our list of phases has no other structure of this formula, so none was compared.", "r²SCAN puts the magnetic metals Cr, Fe and Co too low in energy beside many of their compounds, so one that has been made can seem unstable, most of all where that element is among its competing phases. In our tests, the formation energies of CoSb, Co₂P, Zr₂Co, HfCo₂, FeGe, FeSi and Cr₃Si lay about 0.1 to 0.2 eV per atom above measured ones, but those of Pt's alloys with Cr or Fe (CrPt₃, FePt, FePt₃ and Fe₃Pt) lay about as far below.", "The magnetic orders were compared without spin–orbit coupling, which is strong on Rh, and can change which is lowest.", "r²SCAN can give a metal moments that are too large, or that the real one lacks, and can choose the wrong order."], "structure": {"cell": {"a": 6.742}, "sites": [["Hf", "4a", 0, 0, 0], ["Co", "16e", 0.6253, 0.6253, 0.6253], ["Rh", "4c", 0.25, 0.25, 0.25]], "relaxed_in": "r²SCAN", "before_relaxation": {"source": "a calculated one from the Alexandria database", "space_group": "F-43m", "cell": {"a": 6.772}, "sites": [["Hf", "4a", 0, 0, 0], ["Co", "16e", 0.6244, 0.6244, 0.6244], ["Rh", "4c", 0.25, 0.25, 0.25]]}}, "values": {"formation_energy_eV_per_atom": -0.267, "energy_above_hull_meV_per_atom": 53, "cohesive_energy_eV_per_atom": 5.39, "band_gap_eV": 0.0, "states_at_fermi_level_per_eV_per_atom": 0.72, "unenhanced_sommerfeld_coefficient_mJ_per_K2_per_mol_of_atoms": 1.69, "density_g_per_cm3": 11.21, "volume_Å3_per_atom": 12.77, "magnetic_order": "ferromagnetic", "kind_of_order_is_decided_in_this_method": true, "net_moment_μB_per_formula_unit": 7.06, "formation_energy_with_spin_orbit_eV_per_atom": -0.269, "band_gap_with_spin_orbit_eV": 0.0, "states_at_fermi_level_with_spin_orbit_per_eV_per_atom": 0.76, "dimensions_of_bonding": 3, "is_polar": false, "nearest_neighbours_Å": {"Co–Co": 2.38, "Hf–Co": 2.79, "Co–Rh": 2.8}, "neighbours": {"Hf": "12 Co at 2.79 Å and 4 Rh at 2.92 Å", "Co": "6 Co (3 at 2.38 and 3 at 2.39 Å), 3 Hf at 2.79 Å and 3 Rh at 2.80 Å [icosahedron]", "Rh": "12 Co at 2.80 Å and 4 Hf at 2.92 Å"}, "lowest_mixture_of_other_formulas": [{"formula": "Co", "share_of_atoms": 0.411}, {"formula": "Hf6Co23", "space_group": "Fm-3m", "share_of_atoms": 0.322, "formation_energy_eV_per_atom": -0.211, "structure_is_from": "the Materials Project"}, {"formula": "Hf3Rh5", "space_group": "Pbam", "share_of_atoms": 0.267, "formation_energy_eV_per_atom": -0.945, "structure_is_from": "the Materials Project"}], "energy_above_that_mixture_meV_per_atom": 53}, "run_times": {"relaxation_and_ground_state": ["The learned potential PET-OMat, first guess at the structure, which DFT may not use (6 atoms): 8 s on 4 vCPUs (AMD EPYC).", "r²SCAN single point, 2 runs (6 atoms, spin-polarised): 13 s (5×5×5 k-mesh) and 19 s (432 k-points, light settings) on 4 vCPUs (AMD EPYC).", "r²SCAN relaxation (6 atoms, 8×8×8 k-mesh, spin-polarised, 6 steps): 22 s on 4 vCPUs (AMD EPYC).", "r²SCAN relaxation, 3 runs (spin-polarised): from 21 s (12 atoms, 256 k-points, 6 steps) to 32 s (12 atoms, 256 k-points, 7 steps) on 16 vCPUs (AMD EPYC), summing to 80 s.", "r²SCAN single point, 11 runs: from 5 s (6 atoms, 432 k-points, light settings) to 37 s (12 atoms, 216 k-points, spin-polarised, light settings) on 4 vCPUs (AMD EPYC), summing to 3.3 min.", "r²SCAN single point, 4 runs (12 atoms, spin-polarised): from 18 s (216 k-points, light settings) to 36 s (784 k-points) on 16 vCPUs (AMD EPYC), summing to 1.8 min.", "r²SCAN single point with band energies (6 atoms, 11×11×11 k-mesh, bands at 108 k-points, spin-polarised): 31 s on 4 vCPUs (AMD EPYC).", "r²SCAN single point with density of states (6 atoms, 6×6×6 k-mesh, 12×12×12 k-mesh for the density of states, spin-polarised): 16 s on 4 vCPUs (AMD EPYC).", "r²SCAN+SOC single point with density of states (6 atoms, 6×6×6 k-mesh, 12×12×12 k-mesh for the density of states): 22 s on 16 vCPUs (AMD EPYC).", "Together these used 77 vCPU-minutes."]}}